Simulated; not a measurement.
{"formula": "Bi6WO12", "space_group": "R-3", "property": "shifts of the vibrations at Γ with pressure", "method": {"name": "harmonic modes at Γ, from force constants by displacements in r²SCAN+rVV10, in cells with 2% less and more volume, with the shape and atoms relaxed", "program": "The DFT code, with our own scripts for the modes and their slopes", "known_error": "In our tests on 14 insulators without moments, half of 62 measured slopes, all under 10 cm⁻¹ per GPa, were met within 0.4, and nine in ten within 1.1."}, "notes": ["A Grüneisen parameter is −d ln ν/d ln V, and a slope is that times the frequency over the bulk modulus, both at zero pressure and 0 K.", "In our tests, two codes' Grüneisen parameters differed by up to 0.15 for lines above 170 cm⁻¹, and mostly by up to 0.4 for those from 90 to 150, and none under 90 was compared. For a line near 90 cm⁻¹ that pressure softens fast, they were −5.9 and −4.4.", "Polar modes are taken at their transverse frequencies.", "The vibrations are calculated without spin–orbit coupling, which can shift them with such heavy atoms.", "The remaining notes are on the crystal's structure and ground state.", "Without spin–orbit coupling, a wide gap in r²SCAN+rVV10 of an oxide of Bi is typically within about 10% of the measured edge of absorption.", "With spin–orbit coupling a gap in r²SCAN+rVV10 is usually too narrow, so it needn't be nearer the real one than the gap without."], "values": {"highest_mode_slope_cm-1_per_GPa": 2.0, "highest_mode_gruneisen_parameter": 0.2, "least_gruneisen_parameter_of_modes_from_50_cm-1": -0.12, "modes": [{"frequency_cm-1": 68, "symmetry": "Eu", "allowed_in": "infrared", "gruneisen_parameter": 3.0, "slope_cm-1_per_GPa": 2.5, "kinetic_energy_and_motion": "Bi 83%"}, {"frequency_cm-1": 71, "symmetry": "Ag", "allowed_in": "Raman", "gruneisen_parameter": 1.7, "slope_cm-1_per_GPa": 1.5, "kinetic_energy_and_motion": "Bi 97%"}, {"frequency_cm-1": 72, "symmetry": "Eg", "allowed_in": "Raman", "gruneisen_parameter": 0.8, "slope_cm-1_per_GPa": 0.7, "kinetic_energy_and_motion": "Bi 95%"}, {"frequency_cm-1": 80, "symmetry": "Au", "allowed_in": "infrared", "gruneisen_parameter": 1.5, "slope_cm-1_per_GPa": 1.5, "kinetic_energy_and_motion": "Bi 96%"}, {"frequency_cm-1": 96, "symmetry": "Ag", "allowed_in": "Raman", "gruneisen_parameter": 0.2, "slope_cm-1_per_GPa": 0.3, "kinetic_energy_and_motion": "Bi 96%"}, {"frequency_cm-1": 97, "symmetry": "Eu", "allowed_in": "infrared", "gruneisen_parameter": 2.1, "slope_cm-1_per_GPa": 2.5, "kinetic_energy_and_motion": "O 49%, W 26%, Bi 25%; shifts WO₆ groups"}, {"frequency_cm-1": 98, "symmetry": "Eg", "allowed_in": "Raman", "gruneisen_parameter": 1.8, "slope_cm-1_per_GPa": 2.1, "kinetic_energy_and_motion": "Bi 95%"}, {"frequency_cm-1": 114, "symmetry": "Au", "allowed_in": "infrared", "gruneisen_parameter": 1.4, "slope_cm-1_per_GPa": 2.0, "kinetic_energy_and_motion": "O 79%, Bi 21%; stretches Bi–O"}, {"frequency_cm-1": 129, "symmetry": "Eu", "allowed_in": "infrared", "gruneisen_parameter": 1.2, "slope_cm-1_per_GPa": 1.9, "kinetic_energy_and_motion": "Bi 90%"}, {"frequency_cm-1": 142, "symmetry": "Eg", "allowed_in": "Raman", "gruneisen_parameter": 2.4, "slope_cm-1_per_GPa": 4.2, "kinetic_energy_and_motion": "Bi 83%, O 17%"}, {"frequency_cm-1": 143, "symmetry": "Au", "allowed_in": "infrared", "gruneisen_parameter": 0.5, "slope_cm-1_per_GPa": 0.8, "kinetic_energy_and_motion": "Bi 67%, W 17%, O 16%"}, {"frequency_cm-1": 146, "symmetry": "Ag", "allowed_in": "Raman", "gruneisen_parameter": 0.9, "slope_cm-1_per_GPa": 1.6, "kinetic_energy_and_motion": "Bi 73%, O 27%"}, {"frequency_cm-1": 162, "symmetry": "Ag", "allowed_in": "Raman", "gruneisen_parameter": 1.2, "slope_cm-1_per_GPa": 2.3, "kinetic_energy_and_motion": "O 73%, Bi 27%; turns WO₆ groups"}, {"frequency_cm-1": 184, "symmetry": "Au", "allowed_in": "infrared", "gruneisen_parameter": -0.12, "slope_cm-1_per_GPa": -0.3, "kinetic_energy_and_motion": "O 52%, W 37%"}, {"frequency_cm-1": 198, "symmetry": "Au", "allowed_in": "infrared", "gruneisen_parameter": -0.08, "slope_cm-1_per_GPa": -0.2, "kinetic_energy_and_motion": "O 60%, Bi 23%, W 17%"}, {"frequency_cm-1": 202, "symmetry": "Eg", "allowed_in": "Raman", "gruneisen_parameter": 0.82, "slope_cm-1_per_GPa": 2.0, "kinetic_energy_and_motion": "O 93%; stretches Bi–O"}, {"frequency_cm-1": 226, "symmetry": "Eg", "allowed_in": "Raman", "gruneisen_parameter": 0.72, "slope_cm-1_per_GPa": 2.0, "kinetic_energy_and_motion": "O 92%; turns WO₆ groups"}, {"frequency_cm-1": 230, "symmetry": "Eu", "allowed_in": "infrared", "gruneisen_parameter": -0.02, "slope_cm-1_per_GPa": -0.1, "kinetic_energy_and_motion": "O 91%"}, {"frequency_cm-1": 255, "symmetry": "Eu", "allowed_in": "infrared", "gruneisen_parameter": 0.27, "slope_cm-1_per_GPa": 0.8, "kinetic_energy_and_motion": "O 89%; bends WO₆ groups"}, {"frequency_cm-1": 261, "symmetry": "Au", "allowed_in": "infrared", "gruneisen_parameter": 0.66, "slope_cm-1_per_GPa": 2.1, "kinetic_energy_and_motion": "O 86%"}, {"frequency_cm-1": 274, "symmetry": "Eu", "allowed_in": "infrared", "gruneisen_parameter": 0.22, "slope_cm-1_per_GPa": 0.8, "kinetic_energy_and_motion": "O 59%, W 34%"}, {"frequency_cm-1": 277, "symmetry": "Eg", "allowed_in": "Raman", "gruneisen_parameter": -0.11, "slope_cm-1_per_GPa": -0.4, "kinetic_energy_and_motion": "O 90%; stretches Bi–O"}, {"frequency_cm-1": 307, "symmetry": "Eu", "allowed_in": "infrared", "gruneisen_parameter": 0.09, "slope_cm-1_per_GPa": 0.3, "kinetic_energy_and_motion": "O 92%; stretches Bi–O"}, {"frequency_cm-1": 309, "symmetry": "Ag", "allowed_in": "Raman", "gruneisen_parameter": 0.04, "slope_cm-1_per_GPa": 0.2, "kinetic_energy_and_motion": "O 97%; stretches Bi–O"}, {"frequency_cm-1": 348, "symmetry": "Ag", "allowed_in": "Raman", "gruneisen_parameter": 0.97, "slope_cm-1_per_GPa": 4.2, "kinetic_energy_and_motion": "O 99%"}, {"frequency_cm-1": 376, "symmetry": "Eg", "allowed_in": "Raman", "gruneisen_parameter": 0.13, "slope_cm-1_per_GPa": 0.6, "kinetic_energy_and_motion": "O 100%; bends WO₆ groups"}, {"frequency_cm-1": 393, "symmetry": "Au", "allowed_in": "infrared", "gruneisen_parameter": 0.26, "slope_cm-1_per_GPa": 1.2, "kinetic_energy_and_motion": "O 99%; bends WO₆ groups"}, {"frequency_cm-1": 402, "symmetry": "Ag", "allowed_in": "Raman", "gruneisen_parameter": -0.1, "slope_cm-1_per_GPa": -0.5, "kinetic_energy_and_motion": "O 100%; bends WO₆ groups"}, {"frequency_cm-1": 480, "symmetry": "Au", "allowed_in": "infrared", "gruneisen_parameter": 0.1, "slope_cm-1_per_GPa": 0.6, "kinetic_energy_and_motion": "O 98%; stretches Bi–O"}, {"frequency_cm-1": 486, "symmetry": "Ag", "allowed_in": "Raman", "gruneisen_parameter": 0.49, "slope_cm-1_per_GPa": 3.0, "kinetic_energy_and_motion": "O 98%; stretches Bi–O"}, {"frequency_cm-1": 503, "symmetry": "Eu", "allowed_in": "infrared", "gruneisen_parameter": 0.56, "slope_cm-1_per_GPa": 3.5, "kinetic_energy_and_motion": "O 99%; stretches Bi–O"}, {"frequency_cm-1": 532, "symmetry": "Au", "allowed_in": "infrared", "gruneisen_parameter": 0.53, "slope_cm-1_per_GPa": 3.5, "kinetic_energy_and_motion": "O 96%; stretches W–O antisymmetrically"}, {"frequency_cm-1": 534, "symmetry": "Eg", "allowed_in": "Raman", "gruneisen_parameter": 0.65, "slope_cm-1_per_GPa": 4.3, "kinetic_energy_and_motion": "O 99%; stretches Bi–O"}, {"frequency_cm-1": 575, "symmetry": "Eu", "allowed_in": "infrared", "gruneisen_parameter": 0.01, "slope_cm-1_per_GPa": 0.0, "kinetic_energy_and_motion": "O 98%; stretches Bi–O"}, {"frequency_cm-1": 615, "symmetry": "Eg", "allowed_in": "Raman", "gruneisen_parameter": 0.16, "slope_cm-1_per_GPa": 1.2, "kinetic_energy_and_motion": "O 99%; stretches Bi–O"}, {"frequency_cm-1": 814, "symmetry": "Ag", "allowed_in": "Raman", "gruneisen_parameter": 0.2, "slope_cm-1_per_GPa": 2.0, "kinetic_energy_and_motion": "O 100%; stretches W–O symmetrically"}], "bulk_modulus_GPa": 81, "percent_change_of_axes_for_1_percent_of_volume": {"a": 0.39, "c": 0.21}}, "structure": {"cell": {"a": 10.357, "c": 9.315}, "sites": [["Bi", "18f", 0.0474, 0.2407, 0.6582], ["W", "3a", 0, 0, 0], ["O", "18f", 0.0423, 0.1704, 0.8835], ["O", "18f", 0.0398, 0.2012, 0.3869]], "relaxed_in": "r²SCAN+rVV10", "starting_structure": "a calculated one from the Alexandria database"}, "ground_state": {"method": "r²SCAN+rVV10", "program": "dft", "energy_above_hull_meV_per_atom": 16, "magnetic_order": "none"}, "notes_on_the_results": {"notes": ["A separate calculation of its harmonic spectrum, by frozen waves, found no imaginary mode at its own wavevectors."]}, "run_times": {"this_property": ["r²SCAN+rVV10 relaxation in a fixed cell, 5 runs (19 atoms, 162 k-points): from 11 s (1 step) to 30 s (5 steps) on 16 vCPUs (AMD EPYC), summing to 1.7 min.", "r²SCAN+rVV10 finite-difference Γ-point phonons with their ground state, 3 runs (19 atoms, 4×4×4 k-mesh): 2.0 to 3.3 min each on 16 vCPUs (AMD EPYC), summing to 7.7 min.", "Together these used 2.5 vCPU-hours."]}}